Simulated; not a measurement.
{"formula": "MnPt", "space_group": "P4/mmm", "property": "relaxed structure and ground state", "method": {"name": "rVV10", "program": "VASP 6.6.1", "in_general": "The crystal is relaxed with density functional theory in VASP, a plane-wave PAW code, using rVV10, a nonlocal van der Waals functional, with spin. DFT starts from a learned potential's guess (PET-MAD or PET-OMat) where that lies near the starting structure, and from the starting structure too where the guess goes far. A few collinear magnetic orders are tried wherever a moment survives, and the relaxation keeps the starting symmetry unless such an order lowers it. All this is at 0 K, for perfectly ordered crystals, without zero-point energy, spin–orbit coupling or a Hubbard U. VASP gives the energies, forces and stresses, and our own optimiser moves the atoms and the cell, with the stress corrected for the finite cutoff.", "caveats": ["This functional's exchange is a GGA's, which makes a magnetic insulator's gap far too narrow, or closes it. In our test rev-vdW-DF2 gave NiCl₂ 1.0 eV, where HSE06 gave 4.2."]}, "notes": ["This functional's exchange is a GGA's, which makes a magnetic insulator's gap far too narrow, or closes it. In our test rev-vdW-DF2 gave NiCl₂ 1.0 eV, where HSE06 gave 4.2."], "caution": "Some of these results are doubtful; see the notes after them.", "structure": {"cell": {"a": 2.828, "c": 3.735}, "sites": [["Mn", "1a", 0, 0, 0], ["Pt", "1d", 0.5, 0.5, 0.5]], "relaxed_in": "rVV10", "starting_structure": "a measured one from the Crystallography Open Database", "before_relaxation": {"space_group": "P4/mmm", "cell": {"a": 2.83, "c": 3.66}, "sites": [["Mn", "1a", 0, 0, 0], ["Pt", "1d", 0.5, 0.5, 0.5]]}}, "values": {"volume_Å3_per_atom": 14.94, "density_g_per_cm3": 13.9, "formation_energy_eV_per_atom": -0.41, "band_gap_eV": 0.0, "magnetic_order": "antiferromagnetic", "net_spin_moment_μB_per_formula_unit": 0.0, "largest_atomic_spin_moment_μB": 3.63}, "measured": ["Measured at an unlisted temperature: a = 2.830 Å and c = 3.660 Å (Philosophical Magazine, Serie 8 10, 291, 1964; COD 1523307). The relaxed volume is 1.9% larger."], "notes_on_the_results": {"notes": ["Relaxed MnPt: space group P4/mmm, 2 atoms in the primitive cell, 14.94 Å³ per atom, 13.90 g/cm³", "Neighbours: Mn has 8 Pt at 2.74 Å and 4 Mn at 2.83 Å [cuboctahedron]. Pt has 8 Mn at 2.74 Å and 4 Pt at 2.83 Å [cuboctahedron].", "Formation energy: −0.410 eV per atom, from antiferromagnetic γ-Mn (space group I4/mmm, not its usual form) and fcc Pt (space group Fm-3m).", "Magnetism: antiferromagnetic, with no net moment. Spins are opposed in all of the Mn–Mn pairs at 2.83 Å and in none at 3.73 Å. The spins form alternating (110) layers, 2.0 Å apart. The moments within atomic spheres, whose radii are about 0.4 of each atom's shortest bond and so grow with it, are Mn ±3.63 μB.", "This is the lowest state found from 20 collinear starts. On one structure from earlier in the search, far from the final one, rougher runs with fewer k-points give the states these energies in meV per Mn, by the share of Mn–Mn pairs that are opposed: all at 2.83 Å and none at 3.31 Å, −183; this order (all at 2.83 Å and half at 3.31 Å), −180; all at 2.83 Å and all at 3.31 Å, −139; half at 2.83 Å and half at 3.31 Å, −118; parallel, 0. With each relaxed and with the full k-points, this state lies 298 meV per Mn below parallel spins. The order that is lowest in the list has no final run to set against this one, so the pattern of the opposed spins is in doubt. The list leaves out further states, from −72 up.", "Band gap (rVV10): none, so it is a metal. Its electrons could fill whole bands, but these overlap the next by at least 1.69 eV. The density of states at the Fermi level, averaged over about 0.1 eV, is 0.14 per eV per atom."], "on_the_method": {"caveats": ["The order that is lowest in the list has no final run to set against this one, so the pattern of the opposed spins is in doubt."]}}, "run_times": {"this_calculation": ["VASP, rVV10 single point, 33 runs (spin-polarised, light settings): from 19 s (2 atoms, 150 k-points) to 3.5 min (8 atoms, 384 k-points) on 16 vCPUs, summing to 29 min.", "The learned potential PET-OMat, finite-difference Hessian to precondition DFT's relaxation, 9 runs: from 9 s (2 atoms) to 12 s (4 atoms) on 4 vCPUs (Intel Xeon), summing to 90 s.", "VASP, rVV10 relaxation, 9 runs (spin-polarised): from 1.7 min (4 atoms, 320 k-points, 3 steps) to 9.8 min (4 atoms, 300 k-points, 13 steps) on 16 vCPUs, summing to 39 min.", "VASP, rVV10 single point with band energies (4 atoms, 1,764 k-points, bands at 193 k-points, spin-polarised): 2.0 min on 16 vCPUs (Intel Xeon).", "Together these used 19 vCPU-hours."]}}